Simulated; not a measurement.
{"formula": "Li3Mn(HPO4)(PO4)", "space_group": "P2_1", "property": "altermagnetism and spin splitting", "method": {"name": "r²SCAN+U (U = 1.7 eV on Mn)", "program": "dft", "known_error": "Its classing of a given order agreed with a second analysis for all 137 antiferromagnets in our tests, and r²SCAN overstated the largest splitting by 40% in the one metal that we set against photoemission (Yang et al., arXiv:2405.12575)."}, "notes": ["These values belong to the calculated collinear order, which may well not be the real one, and another order would have others.", "The remaining notes are on the crystal's structure and ground state.", "In our tests on oxides of divalent Mn or Ni, the gap in r²SCAN with a U was mostly too narrow, by up to 1.8 eV.", "r²SCAN+U can choose the wrong magnetic order, or give one to a crystal that really has none."], "caution": "Some of these results are doubtful; see the notes after them.", "structure": {"cell": {"a": 4.985, "b": 8.357, "c": 7.514, "beta": 104.05}, "sites": [["Li", "2a", 0.0653, 0, 0.3058], ["Li", "2a", 0.137, 0.1553, 0.6223], ["Li", "2a", 0.3935, 0.4812, 0.9733], ["Mn", "2a", 0.2355, 0.8084, 0.7366], ["H", "2a", 0.3204, 0.8278, 0.2242], ["P", "2a", 0.1231, 0.1808, 0.9696], ["P", "2a", 0.3774, 0.4463, 0.5384], ["O", "2a", 0.0312, 0.7832, 0.1951], ["O", "2a", 0.0767, 0.6305, 0.9115], ["O", "2a", 0.1843, 0.3167, 0.4399], ["O", "2a", 0.2102, 0.5957, 0.5582], ["O", "2a", 0.2344, 0.0337, 0.8853], ["O", "2a", 0.3645, 0.2767, 0.0862], ["O", "2a", 0.3691, 0.9746, 0.538], ["O", "2a", 0.4944, 0.3904, 0.7466]], "relaxed_in": "r²SCAN+U (U = 1.7 eV on Mn)", "starting_structure": "a calculated one from the Alexandria database"}, "values": {"is_altermagnet": true, "largest_spin_moment_within_a_sphere_μB": 4.26, "wave_type": "d", "mean_splitting_in_the_top_1_eV_of_filled_states_eV": 0.01, "mean_splitting_in_the_bottom_1_eV_of_empty_states_eV": 0.007, "largest_splitting_in_those_filled_states_eV": 0.034, "is_clearly_below_other_sorts_of_order": false, "best_other_order_less_best_altermagnet_meV_per_magnetic_atom": 0.0}, "ground_state": {"method": "r²SCAN+U", "program": "dft", "energy_above_hull_meV_per_atom": 34, "magnetic_order": "antiferromagnetic"}, "notes_on_the_results": {"notes": ["In the calculated order, spins are parallel out to 4.98 Å, and opposed in all of the Mn–Mn pairs at 5.62 Å and in all at 5.92 Å. The real crystal's pattern can be another.", "It is an altermagnet, of d-wave type. No translation or inversion takes one spin's atoms to the other's, but a twofold screw rotation does. So the two spins' bands are split, with a sign that changes across two surfaces through Γ. Of the orders that were searched, the best that isn't an altermagnet lies within 0.5 meV per Mn of it, which is too close to rank. That compares the best order of each sort on the structure and k-points of the search's rougher runs, and so leaves out what each gains by relaxing. An order that alternates from cell to cell is no altermagnet. For each of the 7 distinct ways to double the cell, the one that is most like this order was also run, with no atom moved from this order's own relaxed structure. The lowest of those, which alternates across the (010) planes, lies within 0.5 meV per Mn of it, which is too close to rank. The energy that is given for the best other order counts the lowest of the doubled cells too.", "The splittings leave out spin–orbit coupling, and are between each band and the same band of the other spin at its k-point. A mean splitting is over a mesh of 251 k-points that is skewed to keep off the planes where symmetry allows no splitting. The largest splitting found in the top 1 eV of the filled states is 0.034 eV, between −0.27 and −0.23 eV from the valence top, at a point near k = (0.17, 0.25, −0.33). Bands are paired in order of energy, which understates a splitting where they cross. Here k is in the reciprocal axes of the conventional cell."]}, "run_times": {"this_property": ["r²SCAN+U single point with band energies (30 atoms, 144 k-points, bands at 125 k-points, spin-polarised): 2.4 min on 16 vCPUs (Intel Xeon).", "r²SCAN+U single point, 8 runs (spin-polarised): from 34 s to 70 s (both of those: 60 atoms, 48 k-points) on 16 vCPUs, summing to 7.0 min.", "Together these used 2.5 vCPU-hours."]}}